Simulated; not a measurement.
{"material": "amorphous SiO₂/largely crystalline HfO₂ with an oxide layer of 75% Gd and 25% In", "family": "dipole layers between amorphous silica and largely crystalline hafnia", "design": {"dopant": "Gd", "codopant": "In", "share": 25}, "added_cations_1e14_per_cm2": {"Gd": 5.44, "In": 1.81}, "method": "Learned potentials made this structure. NEP89 quenched the two films, and PET-MAD relaxed them, and then, with every mass set to 25 u, melted the middle of the stack at 5000 K, held it at 3200 K for 4.5 ps, cooled it to 1400 K in 9 ps and then to 100 K, and relaxed it. r²SCAN in VASP at 420 eV (PAW, Γ point, dipole correction) then relaxed it for up to 12 steps, towards 0.12 eV/Å. Atoms tagged 0 stayed where the potentials put them, and those tagged 2 moved as one body. A threshold shift is the vacuum step of a blank, which is the same stack with a layer of HfO₂, less this stack's. The learned potential is poor for open 4f shells, so it melted Y in place of Gd, and only the DFT relaxation tells the two apart. There Gd is trivalent, with its 4f electrons held in the core, so their levels are left out of the gap. Our DFT code has no PAW file of Eu, Gd or Yb with 4f in the core, so VASP calculated these cells. The undoped ones are our DFT code's.", "check_against_measurements": "This method missed its check: for six elements, differences between mean shifts were 0.32 V off, where 0.25 was allowed and predicting no change gives 0.44. That supports a large change's direction, and not its size. The other quantities are unchecked. Measured with Gd alone, in other stacks: about −0.35 V from a cap of unknown dose, though +0.11 V without the gate's silicon overlayer (Caraveo-Frescas et al., Applied Physics Letters, 2012). No measured shift was compared for In.", "limits": "There is no silicon channel, gate metal or fixed charge, and the layer was put at the interface by hand. The potentials have no explicit long-range electrostatics. PET-MAD's energies favour large dipoles more than r²SCAN's do, so it probably exaggerates differences between layers. The slab's free faces can set its gap. The melt's height is fixed by an assumed volume for each oxide, which the added thickness mostly repeats.", "note": "This is one small glass. Its step scatters from glass to glass by 0.6 to 1.2 V, depending on the layer, so only the mean of many is a prediction. A state's shares are of its weight inside VASP's PAW spheres, and another division would give other shares.", "zero_of_the_shifts": "The blank only adds HfO₂ to HfO₂, which should shift nothing, yet its vacuum step lies 0.26 ± 0.05 V from that of the stack with no layer, for an unknown cause. So the zero of these shifts is unsure by about that much, and those from the blank were mostly more negative than the measured ones.", "threshold_shift_of_all_cells_V": {"mean": -0.324, "standard_error": 0.075, "cells": 127, "mean_from_the_stack_with_no_layer": -0.064}, "r2SCAN": {"vacuum_step_hafnia_less_silica_eV": -1.527, "slab_gap_eV": 3.298, "highest_filled_state_shares": {"O": 0.97, "Si": 0.0, "Hf": 0.0, "Gd": 0.03, "In": 0.01}, "lowest_empty_state_shares": {"O": 0.34, "Si": 0.02, "Hf": 0.18, "Gd": 0.04, "In": 0.43}, "threshold_shift_V": 0.066, "largest_force_left_eV_per_angstrom": 0.433, "dopants": {"Gd": {"effective_coordination_number": 5.27, "oxygen_bond_angstrom": 2.296, "share_of_its_oxygens_on_Si": 0.74, "share_of_its_oxygens_on_Hf": 0.37}, "In": {"effective_coordination_number": 4.3, "oxygen_bond_angstrom": 2.121, "share_of_its_oxygens_on_Si": 0.56, "share_of_its_oxygens_on_Hf": 0.44}}, "Si_O_Si_bridges": 36, "oxygens_on_one_Si": 24, "O_O_bonds": 0}, "structure_from_the_learned_potentials": {"cell_angstrom": [10.5, 10.5, 29.0], "elements": "O Si O O O O O O O O O O O Si Si Si O O Si Si O O O O Si Si O Si Si O Si O Si O O O O Si O Si Si O O O Si O O O O O Si O O O O O O O Si O Si O Si O O Si Si Si Si O O O Hf O O Hf Hf O O O O O O O O O O O O Hf O O O Hf O Hf O O O O O O Hf O Hf O O Hf Hf Hf O O Hf O O O Hf Hf O O O O Hf O Hf Hf O Hf O Hf O Hf O O Hf Hf O O O Hf O O O Hf Gd O O Gd Gd In O O O Gd Gd In O Gd O O O O O O", "tags": "01100111000100001100110111110001100100111000001010010110000111100011001111121122222111212221111211212221112211212222112211212122112221122211121211111111111111111111", "positions_angstrom": [[9.02, 7.674, 5.917], [1.106, 9.904, 13.554], [3.783, 7.452, 10.231], [6.569, 7.898, 8.526], [5.704, 0.952, 7.568], [10.396, 10.098, 14.679], [8.756, 6.214, 18.255], [2.507, 1.534, 9.8], [7.184, 9.766, 5.979], [5.627, 4.313, 5.35], [6.888, 3.154, 7.235], [2.334, 1.467, 19.053], [9.786, 10.264, 5.876], [10.114, 6.482, 6.255], [3.222, 9.884, 6.197], [6.782, 3.162, 5.607], [8.992, 9.514, 12.278], [0.732, 0.433, 12.339], [4.653, 4.762, 6.616], [9.652, 3.538, 5.891], [5.883, 5.981, 10.303], [1.302, 7.096, 10.768], [3.261, 10.345, 7.749], [5.98, 2.466, 9.624], [9.127, 6.387, 16.575], [2.286, 7.794, 9.665], [1.98, 9.398, 9.642], [0.793, 6.982, 12.309], [9.175, 4.836, 8.513], [6.327, 1.685, 5.116], [5.993, 0.391, 6.044], [6.977, 10.278, 9.8], [5.158, 10.269, 16.531], [0.166, 2.249, 5.75], [3.303, 5.57, 6.192], [1.264, 5.58, 13.04], [5.41, 5.811, 7.582], [2.508, 6.942, 6.609], [6.622, 0.131, 13.577], [6.34, 1.045, 10.622], [7.66, 8.915, 9.214], [2.224, 7.022, 8.201], [3.272, 8.268, 6.116], [9.987, 6.098, 7.847], [8.67, 9.215, 6.407], [1.891, 0.118, 5.575], [8.255, 7.982, 10.388], [4.352, 3.371, 7.453], [7.574, 1.81, 11.393], [10.084, 5.055, 5.444], [0.534, 0.724, 6.279], [9.434, 4.262, 9.982], [1.067, 7.062, 5.897], [6.332, 0.841, 16.089], [7.32, 7.573, 12.949], [8.748, 9.251, 8.029], [8.274, 3.358, 5.035], [9.363, 3.619, 7.474], [5.638, 2.512, 8.041], [4.968, 0.741, 11.345], [8.53, 8.027, 12.014], [3.995, 4.934, 11.603], [1.018, 4.007, 13.505], [4.597, 10.316, 5.476], [0.81, 0.624, 7.908], [6.348, 6.304, 8.782], [6.285, 1.405, 14.528], [4.518, 6.398, 11.223], [2.168, 0.381, 8.798], [7.698, 5.417, 8.777], [4.753, 7.057, 12.7], [9.682, 6.895, 12.311], [0.425, 7.532, 18.663], [6.478, 4.692, 15.251], [7.23, 8.636, 20.053], [2.012, 0.765, 23.532], [1.932, 10.179, 19.798], [4.94, 2.305, 14.244], [3.761, 7.164, 23.964], [3.761, 9.97, 23.905], [7.26, 9.972, 23.912], [7.263, 1.914, 23.963], [3.762, 4.721, 23.91], [7.729, 2.235, 14.427], [9.052, 3.434, 18.292], [0.884, 1.478, 16.699], [9.002, 4.768, 21.956], [3.955, 5.728, 15.438], [9.01, 7.489, 22.148], [9.011, 0.767, 23.535], [5.51, 10.016, 21.951], [9.0, 0.936, 18.048], [1.369, 3.982, 18.103], [5.644, 10.054, 19.893], [0.284, 8.804, 20.328], [2.012, 6.015, 23.537], [5.864, 9.472, 17.864], [2.191, 6.46, 18.544], [9.0, 10.016, 21.95], [9.21, 8.848, 18.152], [7.259, 4.723, 23.918], [5.51, 4.767, 21.955], [5.513, 0.766, 23.536], [2.224, 3.002, 13.026], [8.175, 4.164, 14.213], [1.377, 9.283, 18.056], [3.761, 1.912, 23.962], [0.262, 3.352, 22.436], [0.289, 2.258, 18.45], [1.878, 4.906, 19.819], [2.009, 4.763, 21.954], [0.233, 3.562, 20.31], [3.763, 8.601, 22.434], [2.012, 2.237, 22.145], [5.512, 7.488, 22.151], [2.009, 10.012, 21.949], [5.311, 4.97, 16.759], [9.091, 4.75, 19.817], [0.259, 9.971, 23.902], [0.262, 7.164, 23.962], [7.464, 3.556, 20.277], [7.438, 0.729, 20.117], [0.262, 8.6, 22.432], [3.559, 3.746, 20.046], [7.262, 3.357, 22.439], [9.076, 10.142, 19.788], [7.263, 7.165, 23.965], [3.762, 3.352, 22.436], [0.144, 6.103, 20.08], [7.35, 2.268, 18.743], [0.263, 1.912, 23.961], [9.01, 6.018, 23.54], [5.514, 2.239, 22.15], [5.857, 6.443, 17.963], [7.183, 7.835, 18.031], [5.513, 6.016, 23.54], [9.012, 2.24, 22.148], [0.26, 4.722, 23.908], [5.924, 3.389, 17.883], [3.936, 2.529, 18.464], [9.165, 5.092, 15.674], [2.011, 7.486, 22.147], [5.336, 1.35, 19.198], [7.261, 8.606, 22.436], [4.807, 4.733, 13.587], [3.613, 3.638, 16.813], [9.958, 3.515, 13.254], [7.451, 3.999, 10.728], [2.015, 5.405, 16.43], [10.344, 10.153, 16.718], [3.769, 9.296, 20.186], [2.522, 0.098, 14.028], [4.939, 9.104, 15.458], [9.038, 0.936, 12.893], [2.874, 1.26, 11.866], [5.791, 8.663, 13.657], [7.99, 7.479, 16.217], [2.669, 1.93, 15.332], [0.181, 6.913, 16.674], [1.289, 8.305, 13.162], [6.97, 4.549, 12.706], [3.905, 0.745, 16.897], [1.324, 3.899, 15.107], [0.163, 0.837, 19.974]]}, "structure_after_r2SCAN": {"cell_angstrom": [10.5, 10.5, 29.0], "elements": "O Si O O O O O O O O O O O Si Si Si O O Si Si O O O O Si Si O Si Si O Si O Si O O O O Si O Si Si O O O Si O O O O O Si O O O O O O O Si O Si O Si O O Si Si Si Si O O O Hf O O Hf Hf O O O O O O O O O O O O Hf O O O Hf O Hf O O O O O O Hf O Hf O O Hf Hf Hf O O Hf O O O Hf Hf O O O O Hf O Hf Hf O Hf O Hf O Hf O O Hf Hf O O O Hf O O O Hf Gd O O Gd Gd In O O O Gd Gd In O Gd O O O O O O", "tags": "01100111000100001100110111110001100100111000001010010110000111100011001111121122222111212221111211212221112211212222112211212122112221122211121211111111111111111111", "positions_angstrom": [[9.02, 7.674, 5.917], [1.284, 10.023, 13.585], [3.827, 7.517, 10.191], [6.569, 7.898, 8.526], [5.704, 0.952, 7.568], [10.566, 10.212, 14.698], [9.027, 6.405, 18.257], [2.566, 1.547, 9.768], [7.184, 9.766, 5.979], [5.627, 4.313, 5.35], [6.888, 3.154, 7.235], [2.598, 1.693, 19.057], [9.786, 10.264, 5.876], [10.114, 6.482, 6.255], [3.222, 9.884, 6.197], [6.782, 3.162, 5.607], [9.136, 9.638, 12.153], [0.894, 0.536, 12.359], [4.653, 4.762, 6.616], [9.652, 3.538, 5.891], [5.898, 6.009, 10.307], [1.371, 7.132, 10.787], [3.261, 10.345, 7.749], [5.963, 2.431, 9.633], [9.412, 6.628, 16.594], [2.314, 7.817, 9.65], [1.971, 9.413, 9.632], [0.913, 7.101, 12.343], [9.175, 4.836, 8.513], [6.327, 1.685, 5.116], [5.993, 0.391, 6.044], [7.009, 10.277, 9.798], [5.419, 10.481, 16.571], [0.166, 2.249, 5.75], [3.303, 5.57, 6.192], [1.427, 5.739, 13.106], [5.41, 5.811, 7.582], [2.508, 6.942, 6.609], [6.908, 0.352, 13.646], [6.409, 1.044, 10.631], [7.676, 8.903, 9.221], [2.224, 7.022, 8.201], [3.272, 8.268, 6.116], [9.987, 6.098, 7.847], [8.67, 9.215, 6.407], [1.891, 0.118, 5.575], [8.272, 7.987, 10.418], [4.352, 3.371, 7.453], [7.642, 1.85, 11.36], [10.084, 5.055, 5.444], [0.534, 0.724, 6.279], [9.448, 4.288, 9.993], [1.067, 7.062, 5.897], [6.615, 1.05, 16.16], [7.46, 7.785, 13.041], [8.748, 9.251, 8.029], [8.274, 3.358, 5.035], [9.363, 3.619, 7.474], [5.638, 2.512, 8.041], [5.097, 0.689, 11.455], [8.64, 8.14, 12.027], [4.09, 5.089, 11.731], [1.239, 4.158, 13.547], [4.597, 10.316, 5.476], [0.81, 0.624, 7.908], [6.348, 6.304, 8.782], [6.563, 1.623, 14.606], [4.576, 6.533, 11.237], [2.168, 0.381, 8.798], [7.698, 5.417, 8.777], [4.899, 7.309, 12.635], [9.798, 7.025, 12.375], [0.729, 7.758, 18.692], [6.796, 4.87, 15.353], [7.509, 8.861, 20.074], [2.29, 0.997, 23.533], [2.208, 10.413, 19.809], [5.211, 2.507, 14.328], [4.039, 7.395, 23.965], [4.038, 10.202, 23.906], [7.537, 10.204, 23.913], [7.54, 2.146, 23.964], [4.039, 4.953, 23.911], [7.99, 2.457, 14.475], [9.321, 3.626, 18.33], [1.117, 1.677, 16.719], [9.279, 5.0, 21.957], [4.283, 5.954, 15.484], [9.288, 7.721, 22.149], [9.288, 0.999, 23.536], [5.788, 10.248, 21.952], [9.247, 1.134, 18.082], [1.608, 4.21, 18.118], [5.914, 10.266, 19.907], [0.573, 9.029, 20.347], [2.289, 6.247, 23.538], [6.119, 9.661, 17.883], [2.476, 6.678, 18.587], [9.278, 10.248, 21.951], [9.489, 9.045, 18.203], [7.537, 4.955, 23.919], [5.788, 4.999, 21.956], [5.79, 0.998, 23.537], [2.391, 3.127, 13.026], [8.452, 4.375, 14.266], [1.67, 9.506, 18.085], [4.039, 2.143, 23.963], [0.54, 3.584, 22.437], [0.558, 2.464, 18.464], [2.146, 5.115, 19.826], [2.287, 4.995, 21.955], [0.508, 3.78, 20.325], [4.041, 8.833, 22.434], [2.29, 2.469, 22.146], [5.789, 7.72, 22.152], [2.286, 10.244, 21.95], [5.596, 5.187, 16.824], [9.373, 4.964, 19.828], [0.537, 10.203, 23.903], [0.54, 7.395, 23.963], [7.746, 3.782, 20.298], [7.704, 0.939, 20.142], [0.54, 8.832, 22.433], [3.814, 3.946, 20.066], [7.539, 3.589, 22.44], [9.345, 10.357, 19.81], [7.54, 7.397, 23.966], [4.04, 3.584, 22.437], [0.414, 6.312, 20.082], [7.618, 2.476, 18.791], [0.541, 2.144, 23.962], [9.288, 6.25, 23.54], [5.791, 2.471, 22.151], [6.159, 6.654, 18.014], [7.462, 8.052, 18.06], [5.79, 6.248, 23.541], [9.289, 2.472, 22.149], [0.538, 4.954, 23.908], [6.201, 3.585, 17.924], [4.218, 2.735, 18.483], [9.481, 5.343, 15.672], [2.289, 7.718, 22.148], [5.603, 1.559, 19.243], [7.539, 8.838, 22.437], [5.092, 4.94, 13.655], [3.89, 3.884, 16.884], [10.182, 3.672, 13.314], [7.457, 4.034, 10.747], [2.305, 5.638, 16.427], [10.588, 10.344, 16.744], [4.042, 9.529, 20.207], [2.693, 0.217, 14.062], [5.176, 9.383, 15.438], [9.186, 1.051, 12.878], [2.991, 1.396, 11.847], [5.899, 8.96, 13.563], [8.265, 7.717, 16.252], [2.921, 2.091, 15.347], [0.46, 7.173, 16.71], [1.444, 8.438, 13.148], [7.239, 4.737, 12.765], [4.187, 0.978, 16.959], [1.608, 4.059, 15.137], [0.432, 1.049, 19.976]]}, "run_times": ["melt and quench of 2 cells with the learned potential PET-MAD, 64 runs (164 atoms): 2,525 to 8,018 s each on 4 vCPUs (AMD EPYC, Intel Xeon).", "r²SCAN relaxation in VASP, 128 runs (164 atoms): 1,011 to 12,956 s each on 16 vCPUs (AMD EPYC, Intel Xeon).", "HSE06 single point in VASP, 4 runs (164 atoms): 1,352 to 2,880 s each on 16 vCPUs (AMD EPYC)."]}